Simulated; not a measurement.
{"material": "amorphous SiO₂/largely crystalline HfO₂ with an oxide layer of Mg", "family": "dipole layers between amorphous silica and largely crystalline hafnia", "design": {"dopant": "Mg", "codopant": null, "share": 50}, "added_cations_1e14_per_cm2": {"Mg": 7.26}, "method": "Learned potentials made this structure. NEP89 quenched the two films, and PET-MAD relaxed them, and then, with every mass set to 25 u, melted the middle of the stack at 5000 K, held it at 3200 K for 4.5 ps, cooled it to 1400 K in 9 ps and then to 100 K, and relaxed it. r²SCAN at 500 eV (PAW, Γ point, dipole correction) then relaxed it for up to 12 steps, towards 0.12 eV/Å. Atoms tagged 0 stayed where the potentials put them, and those tagged 2 moved as one body. A threshold shift is the vacuum step of a blank, which is the same stack with a layer of HfO₂, less this stack's.", "check_against_measurements": "This method missed its check: for six elements, differences between mean shifts were 0.32 V off, where 0.25 was allowed and predicting no change gives 0.44. That supports a large change's direction, and not its size. The other quantities are unchecked.", "limits": "There is no silicon channel, gate metal or fixed charge, and the layer was put at the interface by hand. The potentials have no explicit long-range electrostatics. PET-MAD's energies favour large dipoles more than r²SCAN's do, so it probably exaggerates differences between layers. The slab's free faces can set its gap.", "note": "This is one small glass. Its step scatters by about 0.8 V from glass to glass, so only the mean of many is a prediction. A state's shares are as the DFT code divides it among the atoms, and another division would give other shares.", "caution": "Some of these results are doubtful; see the notes after them.", "zero_of_the_shifts": "The blank only adds HfO₂ to HfO₂, which should shift nothing, yet its vacuum step lies 0.26 ± 0.05 V from that of the stack with no layer, for an unknown cause. So the zero of these shifts is unsure by about that much, and those from the blank were mostly more negative than the measured ones.", "threshold_shift_of_all_cells_V": {"mean": -0.404, "standard_error": 0.085, "cells": 128, "mean_from_the_stack_with_no_layer": -0.139}, "r2SCAN": {"vacuum_step_hafnia_less_silica_eV": 0.201, "slab_gap_eV": 2.465, "highest_filled_state_shares": {"O": 0.95, "Si": 0.01, "Hf": 0.04, "Mg": 0.01}, "lowest_empty_state_shares": {"O": 0.49, "Si": 0.51, "Hf": 0.0, "Mg": 0.0}, "threshold_shift_V": -2.125, "largest_force_left_eV_per_angstrom": 0.101, "dopants": {"Mg": {"effective_coordination_number": 4.19, "oxygen_bond_angstrom": 2.001, "share_of_its_oxygens_on_Si": 0.68, "share_of_its_oxygens_on_Hf": 0.41}}, "Si_O_Si_bridges": 40, "oxygens_on_one_Si": 15, "O_O_bonds": 0}, "structure_from_the_learned_potentials": {"cell_angstrom": [10.5, 10.5, 28.0], "elements": "O O O O O Si O Si O O O O Si O Si O Si O Si O O O O Si O Si Si Si O Si O O O Si O Si Si O Si Si O O Si O O Si O Si O O O O O O O Si Si O O O O Si O O O O O O Si O O Si O O O O Hf O Hf Hf Hf Hf O O O O O O O Hf O O O O O O Hf O Hf Hf O O O O O O Hf O O O O Hf O Hf O O O Hf O Hf O O O O Hf O O O O O Hf Hf Hf O O Hf Hf O O Hf O Hf Hf Hf Mg O O O O O Mg Mg O O Mg O Mg Mg Mg Mg", "tags": "1110100010101001100111111110100100011111110100100011001110100000010000101121112222212122212111212212111121221121212122222211221222121111121121121111111111111111", "positions_angstrom": [[4.907, 0.893, 10.633], [2.154, 7.813, 9.921], [2.156, 9.474, 14.832], [7.817, 4.798, 7.979], [1.312, 4.687, 11.266], [1.522, 1.25, 6.228], [5.402, 3.393, 7.722], [4.64, 0.647, 6.359], [8.172, 9.372, 16.568], [2.52, 8.545, 5.408], [5.205, 6.908, 10.504], [1.077, 5.396, 6.709], [4.816, 10.428, 9.355], [9.558, 6.74, 7.94], [8.636, 4.002, 6.823], [10.352, 1.687, 10.072], [1.272, 8.158, 11.26], [3.071, 0.876, 6.114], [10.462, 2.067, 8.581], [2.097, 7.998, 12.618], [4.341, 8.455, 14.078], [7.658, 6.952, 9.674], [5.873, 9.183, 9.39], [10.333, 5.361, 11.274], [3.345, 2.861, 11.796], [7.539, 5.043, 12.82], [2.752, 8.146, 14.15], [1.106, 8.886, 6.125], [9.201, 4.932, 12.335], [4.436, 5.568, 5.727], [0.708, 10.421, 5.665], [0.55, 1.034, 12.78], [4.964, 9.688, 5.726], [10.241, 6.297, 6.521], [1.336, 2.779, 5.622], [8.311, 10.033, 15.056], [5.015, 5.393, 11.016], [8.733, 0.357, 11.544], [4.461, 1.616, 12.064], [10.281, 0.481, 11.502], [3.811, 5.385, 12.127], [9.662, 5.016, 9.832], [2.011, 4.146, 6.255], [0.542, 9.59, 11.003], [1.316, 8.785, 7.752], [4.153, 4.334, 8.207], [4.319, 4.551, 9.771], [5.995, 3.208, 6.198], [0.04, 7.7, 5.743], [4.352, 5.691, 7.348], [0.022, 7.016, 11.519], [7.469, 6.621, 13.116], [7.597, 3.036, 6.092], [9.241, 5.176, 5.853], [3.213, 10.087, 9.372], [2.614, 4.292, 12.226], [6.453, 7.944, 10.35], [9.753, 3.099, 7.564], [6.729, 8.702, 11.732], [5.626, 4.54, 5.333], [3.855, 8.33, 7.647], [4.02, 8.399, 6.017], [4.667, 7.1, 5.281], [5.421, 1.825, 5.594], [1.115, 1.322, 7.773], [3.608, 0.8, 13.145], [2.792, 3.655, 7.608], [5.012, 0.698, 7.943], [2.661, 8.774, 8.669], [3.067, 4.83, 5.213], [5.964, 1.832, 12.578], [8.626, 5.834, 8.908], [3.878, 0.118, 17.038], [5.73, 5.686, 19.132], [2.248, 1.964, 22.786], [0.374, 7.677, 17.117], [3.913, 9.319, 18.625], [5.934, 8.39, 18.442], [7.497, 8.362, 22.359], [2.246, 5.776, 21.264], [0.497, 8.363, 22.362], [0.497, 3.112, 22.361], [7.498, 6.889, 20.971], [2.263, 0.161, 19.115], [0.496, 9.614, 20.777], [9.309, 0.337, 19.126], [0.498, 1.641, 20.971], [5.748, 7.217, 22.785], [0.498, 4.364, 20.778], [5.665, 6.922, 17.075], [9.245, 9.656, 22.732], [2.27, 6.829, 15.03], [3.907, 7.999, 17.026], [2.189, 8.12, 18.822], [9.246, 1.964, 22.785], [7.016, 10.109, 14.118], [3.998, 8.362, 22.362], [7.496, 1.639, 20.971], [5.417, 1.578, 17.447], [5.746, 5.776, 21.263], [9.361, 5.481, 19.209], [2.257, 5.342, 19.044], [7.622, 6.023, 17.298], [6.737, 7.531, 15.578], [2.247, 7.215, 22.787], [9.457, 9.028, 14.433], [5.746, 0.526, 21.26], [9.247, 7.215, 22.786], [5.564, 0.285, 19.141], [8.996, 8.298, 18.662], [3.995, 4.362, 20.78], [0.371, 9.13, 18.643], [7.496, 9.613, 20.775], [2.246, 6.774, 17.18], [3.995, 9.612, 20.778], [5.984, 3.374, 18.18], [2.244, 9.657, 22.735], [2.246, 0.527, 21.262], [0.497, 6.89, 20.972], [9.247, 0.527, 21.26], [5.747, 1.966, 22.786], [5.746, 4.408, 22.737], [8.945, 3.408, 17.748], [7.395, 1.03, 17.58], [7.497, 3.111, 22.362], [3.997, 1.64, 20.972], [7.332, 4.013, 13.985], [3.996, 6.888, 20.975], [7.495, 4.363, 20.778], [2.244, 4.407, 22.738], [7.57, 4.598, 18.642], [9.247, 5.776, 21.262], [7.502, 9.68, 18.615], [0.67, 2.405, 18.163], [9.048, 0.986, 15.342], [2.124, 1.277, 17.299], [4.148, 4.388, 18.627], [9.246, 4.405, 22.734], [3.555, 2.619, 17.921], [9.37, 1.456, 17.382], [5.747, 9.657, 22.734], [0.386, 4.339, 18.524], [8.914, 7.36, 16.422], [3.997, 3.111, 22.362], [2.049, 1.993, 13.575], [4.093, 5.507, 17.007], [0.419, 10.478, 17.101], [1.938, 4.04, 13.662], [9.747, 6.345, 14.954], [6.424, 4.789, 11.561], [0.52, 10.498, 14.818], [6.231, 8.085, 13.71], [5.382, 1.562, 15.516], [1.723, 1.573, 15.42], [6.99, 0.11, 12.155], [1.054, 5.041, 16.813], [0.939, 5.31, 14.878], [9.273, 7.33, 13.335], [6.663, 2.293, 14.297], [4.041, 10.43, 14.876]]}, "structure_after_r2SCAN": {"cell_angstrom": [10.5, 10.5, 28.0], "elements": "O O O O O Si O Si O O O O Si O Si O Si O Si O O O O Si O Si Si Si O Si O O O Si O Si Si O Si Si O O Si O O Si O Si O O O O O O O Si Si O O O O Si O O O O O O Si O O Si O O O O Hf O Hf Hf Hf Hf O O O O O O O Hf O O O O O O Hf O Hf Hf O O O O O O Hf O O O O Hf O Hf O O O Hf O Hf O O O O Hf O O O O O Hf Hf Hf O O Hf Hf O O Hf O Hf Hf Hf Mg O O O O O Mg Mg O O Mg O Mg Mg Mg Mg", "tags": "1110100010101001100111111110100100011111110100100011001110100000010000101121112222212122212111212212111121221121212122222211221222121111121121121111111111111111", "positions_angstrom": [[5.049, 0.804, 10.606], [2.197, 7.751, 9.866], [2.307, 9.351, 14.725], [7.817, 4.798, 7.979], [1.398, 4.619, 11.14], [1.522, 1.25, 6.228], [5.402, 3.393, 7.722], [4.64, 0.647, 6.359], [8.376, 9.202, 16.36], [2.52, 8.545, 5.408], [5.225, 6.869, 10.487], [1.077, 5.396, 6.709], [4.851, 10.369, 9.324], [9.558, 6.74, 7.94], [8.636, 4.002, 6.823], [10.375, 1.638, 10.057], [1.314, 8.087, 11.201], [3.071, 0.876, 6.114], [10.462, 2.067, 8.581], [2.171, 7.916, 12.527], [4.461, 8.315, 13.923], [7.67, 6.943, 9.655], [5.883, 9.111, 9.286], [10.407, 5.271, 11.197], [3.427, 2.789, 11.674], [7.652, 5.027, 12.716], [2.874, 8.017, 14.042], [1.106, 8.886, 6.125], [9.288, 4.772, 12.239], [4.436, 5.568, 5.727], [0.708, 10.421, 5.665], [0.652, 0.963, 12.676], [4.964, 9.688, 5.726], [10.241, 6.297, 6.521], [1.336, 2.779, 5.622], [8.464, 9.937, 14.874], [5.074, 5.354, 11.002], [8.774, 0.298, 11.496], [4.562, 1.582, 11.993], [10.321, 0.405, 11.447], [3.883, 5.299, 12.12], [9.701, 4.989, 9.763], [2.011, 4.146, 6.255], [0.555, 9.5, 10.933], [1.316, 8.785, 7.752], [4.153, 4.334, 8.207], [4.345, 4.535, 9.763], [5.995, 3.208, 6.198], [0.04, 7.7, 5.743], [4.352, 5.691, 7.348], [0.091, 6.921, 11.449], [7.637, 6.622, 12.884], [7.597, 3.036, 6.092], [9.241, 5.176, 5.853], [3.236, 10.073, 9.385], [2.683, 4.206, 12.122], [6.454, 7.919, 10.304], [9.753, 3.099, 7.564], [6.706, 8.715, 11.652], [5.626, 4.54, 5.333], [3.855, 8.33, 7.647], [4.02, 8.399, 6.017], [4.667, 7.1, 5.281], [5.421, 1.825, 5.594], [1.115, 1.322, 7.773], [3.724, 0.738, 13.054], [2.792, 3.655, 7.608], [5.012, 0.698, 7.943], [2.661, 8.774, 8.669], [3.067, 4.83, 5.213], [6.054, 1.854, 12.509], [8.626, 5.834, 8.908], [4.028, -0.091, 16.857], [5.868, 5.468, 18.935], [2.392, 1.703, 22.595], [0.524, 7.49, 16.943], [4.064, 9.088, 18.435], [6.09, 8.165, 18.232], [7.641, 8.101, 22.168], [2.39, 5.514, 21.073], [0.641, 8.102, 22.171], [0.642, 2.85, 22.17], [7.642, 6.628, 20.78], [2.389, -0.086, 18.921], [0.64, 9.352, 20.586], [9.462, 0.083, 18.938], [0.642, 1.379, 20.78], [5.892, 6.956, 22.594], [0.642, 4.102, 20.588], [5.792, 6.691, 16.893], [9.389, 9.395, 22.541], [2.391, 6.68, 14.875], [4.047, 7.778, 16.842], [2.34, 7.893, 18.648], [9.39, 1.703, 22.594], [7.108, 9.973, 14.02], [4.142, 8.101, 22.171], [7.64, 1.378, 20.78], [5.563, 1.369, 17.305], [5.89, 5.514, 21.072], [9.499, 5.267, 19.014], [2.397, 5.116, 18.853], [7.742, 5.784, 17.102], [6.881, 7.365, 15.43], [2.391, 6.954, 22.596], [9.639, 9.066, 14.132], [5.89, 0.265, 21.07], [9.391, 6.954, 22.596], [5.703, 0.037, 18.958], [9.117, 8.059, 18.438], [4.139, 4.1, 20.589], [0.524, 8.92, 18.452], [7.64, 9.352, 20.584], [2.383, 6.562, 17.026], [4.139, 9.351, 20.587], [6.124, 3.163, 18.005], [2.388, 9.396, 22.544], [2.39, 0.266, 21.071], [0.641, 6.629, 20.781], [9.391, 0.266, 21.069], [5.891, 1.705, 22.595], [5.89, 4.146, 22.546], [9.09, 3.19, 17.588], [7.536, 0.821, 17.435], [7.641, 2.85, 22.171], [4.141, 1.378, 20.781], [7.39, 4.085, 13.943], [4.141, 6.627, 20.784], [7.639, 4.101, 20.587], [2.388, 4.145, 22.547], [7.713, 4.377, 18.463], [9.391, 5.515, 21.071], [7.642, 9.467, 18.433], [0.815, 2.187, 18.023], [9.162, 0.897, 15.199], [2.27, 1.075, 17.154], [4.286, 4.172, 18.442], [9.39, 4.144, 22.544], [3.703, 2.394, 17.777], [9.517, 1.253, 17.224], [5.891, 9.396, 22.543], [0.524, 4.118, 18.353], [9.013, 7.171, 16.336], [4.141, 2.85, 22.172], [2.139, 1.906, 13.483], [4.22, 5.274, 16.812], [0.559, 10.28, 16.907], [1.982, 3.929, 13.532], [9.847, 6.281, 14.779], [6.498, 4.748, 11.485], [0.667, 10.37, 14.692], [6.358, 8.016, 13.6], [5.496, 1.448, 15.382], [1.835, 1.451, 15.3], [7.029, 0.092, 12.106], [1.145, 4.855, 16.636], [1.004, 5.21, 14.73], [9.415, 7.337, 13.218], [6.689, 2.38, 14.231], [4.194, 10.296, 14.744]]}, "notes_on_the_results": {"known_limit": "The melt's height was fixed by an assumed volume for each oxide, mostly near its crystal's, so the added thickness largely repeats that input, and says little about which volumes suit a glass. Also, the blank's own HfO₂ opens about two Si–O–Si bridges a cell, and leaves about four more oxygens on one Si, so a gain in bridges against the blank needn't mean that a layer makes any. "}, "run_times": ["melt and quench of 2 cells with the learned potential PET-MAD, 64 runs (160 atoms): 1,959 to 4,689 s each on 4 vCPUs (AMD EPYC, Intel Xeon).", "r²SCAN relaxation, 128 runs (160 atoms): 95 to 532 s each on 16 vCPUs (AMD EPYC, Intel Xeon).", "HSE06 single point, 4 runs (160 atoms): 400 to 609 s each on 16 vCPUs (AMD EPYC, Intel Xeon)."]}